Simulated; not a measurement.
{"formula": "BaIr2P2", "space_group": "P3_221", "property": "refractive index and optical absorption", "method": {"name": "r²SCAN by independent particles, moved to HSE06's gap, without excitons, local fields, phonons or spin–orbit coupling", "program": "dft", "known_error": "In our tests on 54 crystals with direct gaps over 1.2 eV, it missed the refractive index measured below the gap by 3% on average, while Abbe numbers were about a quarter too high, and absorption near the edge was often only half the measured."}, "notes": ["If p, d or f levels of Ir form a band edge, spin–orbit coupling mixes them, which can brighten a weak or forbidden transition, though not one that parity forbids.", "The onsets share the error of HSE06's gap. In our tests on nine compounds of Pd, Pt or Ir without moments, none an oxide, fluoride or chloride, HSE06 missed the measured gap by 0.3 eV on average, either way.", "Coordinates of k are in the reciprocal axes of the conventional cell.", "The remaining notes are on the crystal's structure and ground state.", "The ground state's two gaps alone don't show whether spin–orbit coupling has inverted the bands.", "With spin–orbit coupling a gap in r²SCAN is usually too narrow, unless the bands are inverted, so it needn't be nearer the real one than the gap without."], "caution": "Some of these results are doubtful; see the notes after them.", "values": {"refractive_index_at_long_wavelengths": 5.77, "electronic_permittivity": 33.3, "refractive_index_at_589_nm": 4.02, "refractive_index_at_589_nm_by_polarisation": {"across c": 4.44, "along c": 3.05}, "birefringence_at_long_wavelengths": 0.59, "birefringence_at_589_nm": 1.393, "abbe_number": null, "onset_of_direct_absorption_at_1_per_μm_eV": 0.5, "onset_above_band_gap_eV": 0.02, "onset_of_direct_absorption_at_10_per_μm_eV": 0.63, "direct_absorption_at_589_nm_per_μm": 58, "efficiency_of_an_ideal_solar_cell_0.5_μm_thick_by_direct_absorption_percent": 13.4}, "structure": {"cell": {"a": 6.851, "c": 7.23}, "sites": [["Ba", "3a", 0.4052, 0, "2/3"], ["Ir", "3a", 0.8788, 0, "2/3"], ["Ir", "3b", 0.4937, 0, "1/6"], ["P", "6c", 0.1297, 0.7909, 0.0412]], "relaxed_in": "r²SCAN", "starting_structure": "a guess, made by putting other elements into another crystal's structure, and relaxing or resizing it with learned potentials"}, "ground_state": {"method": "r²SCAN", "program": "dft", "energy_above_hull_meV_per_atom": 25, "magnetic_order": "none"}, "notes_on_the_results": {"notes": ["Every transition is moved up by 0.23 eV, which makes the least direct gap 0.50 eV, as in HSE06. The band gap in HSE06 is 0.47 eV, and without phonons nothing is absorbed between the two.", "The transition across r²SCAN's least direct gap, at a point near k = (0.22, 0, 0.11), is weak: its Kane energy 2|p|²/m is 0.50 eV, as a mean over polarisations (0.32 across c and 0.85 along c). The first transition at that point whose mean Kane energy is 1 eV or more lies 2.21 eV higher.", "Up to 7 eV, the mean ε₂, smoothed by 0.1 eV, has a peak of 31 at 1.3 eV.", "Light of 589 nm lies above the direct gap, so the index there is the real part of a complex one, which we haven't tested and which can change fast with the wavelength. The mean index doesn't rise from 656 nm to 486, where it is 3.99 and 3.45, so it has no Abbe number.", "Sunlight (AM1.5G) offers 66.8 mA/cm² above the band gap of 0.47 eV, of which a film 500 nm thick on a mirror, with no reflection at its front, absorbs 66.7. With only the radiative loss of a perfect absorber with that gap, a film's efficiency would be 13.4%.", "Spin–orbit coupling, which is left out, narrows the least direct gap by 0.06 eV, and may move the onsets by as much.", "The remaining notes are on the crystal's structure and ground state.", "The crystal lies 25 meV per atom above another structure of this formula, one from Alexandria in space group C2/c.", "In r²SCAN, a gap as narrow as this crystal's is often half the real one, or less."]}, "run_times": {"this_property": ["HSE06 single point with band energies, 3 runs (15 atoms, 4×4×4 k-mesh): from 56 s (bands at 6 k-points) to 2.8 min (bands at 15 k-points) on 16 vCPUs, summing to 5.2 min.", "r²SCAN single point with independent-particle optics (15 atoms, 5×5×5 k-mesh, 184 bands, k·p interpolation between the k-points): 1.7 min on 4 vCPUs (Intel Xeon).", "r²SCAN single point with independent-particle optics (15 atoms, 5×5×5 k-mesh, 1 k-point for the optics, 64 empty bands): 49 s on 4 vCPUs (Intel Xeon).", "Together these used 93 vCPU-minutes."]}}